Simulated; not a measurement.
{"formula": "SiC", "space_group": "P6_3mc", "property": "point defect", "of": {"defect": "Ni on C's site", "site": ["C", "2a", 0, 0, 0.1874]}, "method": {"name": "HSE06 supercell at one k-point, with the atoms relaxed from where r²SCAN left them after a search in PBEsol, and corrected for its size, with r²SCAN's changes of energy in a larger supercell of 184 atoms", "program": "VASP 6.6.1, with our DFT code for the band gap and the permittivities, and pydefect 0.10.1 for the correction", "known_error": "Twelve levels of V to Ni in five semiconductors, none an oxide or halide, lay 0.2 eV too near the valence band on average and up to 0.75; those tests had no larger supercell and no relaxation in the hybrid. This method failed a later check on 3d metals on a host atom's site, though it would have passed without the cases in Ge. It missed 10 of 29 measured levels, and we allowed at most a fifth. With each missed one put at a band edge, it was off by 22% of the gap on average, and a guess of mid-gap by 22%. That leaves out 16 more, which it hadn't settled or hadn't been run for. Of the 14 in hosts other than Ge it missed 1, and was off by 9%, against that guess's 22%."}, "notes": ["Where Ni has a partly filled d or f shell, its levels are less sure, since its starting structures and spins come from semilocal functionals, and a hybrid too can misplace such a shell.", "Only the nearest neighbours are listed, so longer bonds may be left out. An element's sites are numbered in the order in which the structure lists them.", "The remaining notes are on the crystal's structure and ground state.", "A crystal with this formula and space group has been made, but this one began from another, predicted structure, and needn't have the same arrangement of atoms.", "The gap in r²SCAN is typically 20 to 30% too narrow, by our tests."], "caution": "Some of these results are doubtful; see the notes after them.", "values": {"host_band_gap_eV": 3.14, "stable_charges": [2, 1, 0, -1], "transition_levels": [{"charges": "+2/+1", "above_valence_band_eV": 1.65, "below_conduction_band_eV": 1.5}, {"charges": "+1/0", "above_valence_band_eV": 1.92, "below_conduction_band_eV": 1.22}, {"charges": "0/-1", "above_valence_band_eV": 2.75, "below_conduction_band_eV": 0.39}], "capture_of_a_carrier": {"charge_before": 1, "captures": "hole", "zero_phonon_line_eV": 1.65, "relaxation_energy_eV": 0.72, "mean_phonon_energy_meV": 53, "huang_rhys_factor": null, "classical_barrier_to_nonradiative_capture_eV": 0.3, "emission_peak_if_radiative_eV": 0.93, "emission_width_at_300_K_eV": 0.52}}, "structure": {"cell": {"a": 3.078, "c": 10.076}, "sites": [["Si", "2a", 0, 0, 0], ["Si", "2b", "1/3", "2/3", 0.2501], ["C", "2a", 0, 0, 0.1874], ["C", "2b", "1/3", "2/3", 0.4381]], "relaxed_in": "r²SCAN", "starting_structure": "a calculated one from the Alexandria database"}, "ground_state": {"method": "r²SCAN", "program": "our DFT code", "energy_above_hull_meV_per_atom": 0, "magnetic_order": "none"}, "notes_on_the_results": {"notes": ["Charges from +2 to −4 were calculated, in a supercell of 96 atoms whose images lie 10.1 Å apart. There, at one mean-value k-point, away from Γ, VASP relaxed 91 defect structures with PBEsol, and then, with r²SCAN, the best at each charge that the defect held. A relaxation stops, often at its first step in the second functional, once it is predicted to gain under 4 meV more in the first or 8 meV in the second, and that gain is counted. One that runs out of steps may have up to 50 meV left. The size correction (after Kumagai and Oba) uses a static permittivity of 9.8 to 10.4 by axis. Each of two sites of C had its own search through the charges. The numbers here are for the site C1, on which the defect costs least in r²SCAN, to within 0.05 eV, at a charge of 0.", "VASP then relaxed the perfect cell and seven of the defect's structures in HSE06, on the same lattice. The perfect cell's atoms hardly moved. The valence-band top is the perfect cell's highest level, moved by r²SCAN's step from its k-point to the true top, and the gap of 3.1 eV is HSE06's by our DFT code.", "With r²SCAN, VASP also relaxed the states that are stable or nearly so in a larger supercell, of 184 atoms whose images lie 13.0 Å apart, and corrected them likewise. That changed their energies by −0.05 eV at +2, −0.05 eV at +1, −0.02 eV at 0, 0.00 eV at −1 and −0.05 eV at −2. HSE06 wasn't run in that cell, and its energies at those charges are given the same changes.", "As the Fermi level rises through the gap, the defect's charge goes from +2 to +1, then 0, then −1. (+2/+1) lies 1.65 eV above the valence-band top and 1.50 eV below the conduction-band bottom. (+1/0) lies 1.92 eV above the valence-band top and 1.22 eV below the conduction-band bottom. (0/−1) lies 2.75 eV above the valence-band top and 0.39 eV below the conduction-band bottom.", "Counting from the valence-band top, the study from r²SCAN's energies, in the same gap, has (+2/+1) at 1.53 eV; (+1/0) at 2.05 eV; (0/−1) at 2.81 eV.", "At a charge of −1, with one unpaired electron and 55% of the atoms' spin on one Ni and one Si, it has 4 Si at 2.04 to 2.11 Å, where C had 4 Si at 1.89 Å, and lies 0.3 Å off the site. At a charge of 0, it has 4 Si at 2.05 to 2.13 Å, where C had 4 Si at 1.89 Å, and lies 0.3 Å off the site. At a charge of +1, with one unpaired electron and 61% of the atoms' spin on one Ni and two Si, it has 4 Si at 2.10 to 2.16 Å, where C had 4 Si at 1.89 Å, and lies 0.3 Å off the site. At a charge of +2, it has 3 Si at 2.13 Å and 3 C at 2.14 Å, where C had 4 Si at 1.89 Å (of which 1 Si is now 3.30 Å away), and lies 1.3 Å off the site.", "At a charge of −2 it can rearrange, but the best such structure that was found misses being stable by 0.00 eV where it comes nearest: it has 4 Si at 2.02 to 2.07 Å, where C had 4 Si at 1.89 Å, and lies 0.3 Å off the site.", "The defect's own relaxation in HSE06 gained 0.01 eV at +2, 0.01 eV at +1, 0.01 eV at 0, 0.01 eV at −1, 0.01 eV at −2, 0.01 eV at −3 and 0.02 eV at −4.", "At a charge of +1 the defect can capture a hole from the valence-band top, which frees 1.65 eV. The atoms then move, by 8.9 amu^½ Å in mass-weighted distance, and give 0.72 eV to phonons, so the emission peaks at 0.93 eV. Of that relaxation, 0.10 eV is the correction for the cell's size, mostly for the ions' polarisation beyond it. The motion and its forces are only those within the cell. By the forces that set off that motion, the phonons' mean energy is 53 meV, and so the Huang–Rhys factor is 13. That makes the band 0.46 eV wide at half its height in the cold, and 0.52 eV at 300 K. The two states' parabolas cross 0.30 eV up, which is the classical barrier to capture without light. Any error in HSE06's gap passes into these energies. Stiff modes rule the phonons' mean energy, and far softer ones the atoms' motion, so that Huang–Rhys factor can't be trusted. This isn't the light of a transition within Ni's own d or f shells, which wasn't calculated. In our one test, HSE06 put the emission of C in GaN 0.6 eV too low.", "The levels on the other site are only for information, and are from r²SCAN's energies in the first supercell, counted from HSE06's valence-band top. On C2 it costs 0.09 eV more in mid-gap, and has (+2/+1) at 1.73 eV; (+1/0) at 1.77 eV; (0/−1) at 2.82 eV.", "In r²SCAN another spin lay about as low at a charge of 0 and −1. The hybrid may not have been run with that spin, so such a charge may be more stable than it seems here.", "HSE06 often makes so wide a gap too narrow, by a few tenths of an eV or, in the widest, by over 2 eV, so levels may lie further from one edge or both than is given, and one just inside the true gap may be missed.", "The functionals r²SCAN, HSE06 and DD-RSH-CAM agree that this defect can turn positive (a donor level) or negative (an acceptor level), but not on its charges: in r²SCAN and HSE06 it is stable at a charge of +2, +1, 0 and −1; in DD-RSH-CAM at +2, +1, 0, −1 and −2. A level counts here however deep it is, and needn't dope the crystal. Of the levels that can be compared, (+2/+1) differs most: r²SCAN, HSE06 and DD-RSH-CAM put it 49%, 53% and 50% of the way up their gaps, and differ by 4% of the gap. These results aren't independent: each hybrid starts from r²SCAN's structures and spins and tries no other charge, and r²SCAN takes HSE06's band edges.", "Across a series of dopants on C's site in this crystal, r²SCAN, HSE06 and DD-RSH-CAM mostly agree on the trend of the levels that all three give as values. Among 26 dopants, 612 pairs of those levels have the same charges and lie at least 5% of the gap apart in some functional, and all three put 551 of these pairs in the same order. That leaves out any level that one of them doesn't settle, on which they may agree less. On whether a dopant can turn positive, negative, both or neither anywhere in the gap, they agree for 20 of the 24 whose stable charges all three give."]}, "run_times": {"this_property": ["Our DFT code, r²SCAN single point (8 atoms, 192 k-points): 10 s on 4 vCPUs (Intel Xeon).", "Our DFT code, HSE06 single point with band energies (8 atoms, 192 k-points, bands at 2 k-points): 10 s on 16 vCPUs (Intel Xeon).", "Our DFT code, r²SCAN single point with band energies (8 atoms, 300 k-points, bands at 4 k-points): 7 s on 4 vCPUs (Intel Xeon).", "Our DFT code, r²SCAN DFPT Γ-point phonons, permittivity and Born charges with their ground state (8 atoms, 192 k-points, further k-points of its own for the field's response): 13 s on 16 vCPUs (Intel Xeon).", "pydefect, finite-size charge corrections, 100 runs: 1 to 4 s each on 4 vCPUs, summing to 4.1 min.", "Its runs, timed or not, include those on the perfect crystal, and the semilocal search for the defect's structures."]}}